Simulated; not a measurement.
{"formula": "MgS", "space_group": "Fm-3m", "property": "the elastic constants, and the bulk, shear and Young's moduli", "method": {"name": "small strains, starting from the crystal as relaxed in OFR2", "program": "VASP 6.6.1", "run_in": "OFR2", "as_run": ["VASP strained the relaxed crystal, in OFR2."], "in_general": "The cell is strained slightly along each independent direction, its atoms are relaxed, and the elastic constants are read from the stresses, in the ground state's own method and magnetic order. The moduli are Hill's means for a dense polycrystal at 0 K. They say how a perfect crystal gives at first, and nothing of when it yields or breaks. Our DFT code, VASP or ABINIT gives the forces and stresses, and our own scripts fit the constants to them. Outside our DFT code they also relax the atoms, and they correct VASP's stress for its cutoff."}, "notes": ["VASP strained the relaxed crystal, in OFR2."], "structure": {"cell": {"a": 5.162}, "sites": [["Mg", "4a", 0, 0, 0], ["S", "4b", 0.5, 0.5, 0.5]], "relaxed_in": "OFR2", "starting_structure": "a measured one from the Crystallography Open Database"}, "values": {"bulk_modulus_in_GPa": 82, "shear_modulus_in_GPa": 58, "Young's_modulus_in_GPa": 141}, "notes_on_the_results": {"notes": ["Elastic constants in GPa (atoms relaxed under strains of about 1%): C₁₁ = 160, C₁₂ = 43.6, C₄₄ = 57.6.", "A polycrystal, by Hill's mean: bulk modulus 82.4 GPa, shear modulus 57.9 GPa, Young's modulus 141 GPa, Poisson's ratio 0.22."]}, "run_times": {"this_calculation": ["The learned potential PET-OMat, finite-difference Hessian to precondition DFT's relaxation, 2 runs (2 atoms): 1 to 2 s each on 4 vCPUs (AMD EPYC).", "VASP, OFR2 relaxation in a fixed cell for the elastic constants, 2 runs (2 atoms, 8×8×8 k-mesh, 1 step): 29 to 59 s each on 4 vCPUs (AMD EPYC).", "Together these used 6.1 vCPU-minutes."]}}